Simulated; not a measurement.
{"series": "A film of tetragonal (P4mm) BaTiO₃ (001), 17 cation planes thick, ending in TiO₂, at the polar bulk's lattice, between two like electrodes, with Al in place of all the outermost cations at the top face", "what_changes": "both electrodes", "about": "These values are gathered from the members' own records, and the series may have further members that aren't given here. A pair of members is compared in the methods that have both. The methods disagree on it if two put it in opposite orders, each by more than any stated margin, and it's otherwise too close to tell if one is within that margin. Signs are counted likewise. A percentage is null where the mean size is within the margin. Agreement between methods doesn't show that they're right.", "quantities": [{"quantity": "the electron barrier at the top electrode, with the polarisation pointing towards it, with HSE06's band edges, in eV", "methods_and_checks": ["Each is a shorted, periodic stack at 0 K, relaxed in r²SCAN+rVV10 in VASP from one domain, with interfaces that the learned potential PET-MAD proposed. The other methods are single points on that structure. The electrodes are strained onto the film, by amounts and in cells that can differ between members. An alloy is one ordered arrangement. A stack with an electrode of pure Fe, Co or Ni has collinear spin, and any other has no spin, even if it's magnetic. A barrier is the distance from the Fermi level to the film's band edge, extrapolated to its outermost cations along the straight line of the electrostatic potential at its middle's atoms, whose slope is the field. In a polar (001) fluorite that line is fitted with a tail from each face, which falls to 31% a plane, so its field is the one that the middle would have without the faces' distortions. The values with HSE06's edges are r²SCAN+rVV10's, moved by HSE06's shift of the edge in the film's bulk, so for one bulk their changes are r²SCAN+rVV10's own. These ideal interfaces miss our marks against measured ones, which are rough, oxidised and full of defects. Our 52 barriers with HSE06's edges are a mean of 0.6 eV (28%) off, counting three that we couldn't calculate as wholly wrong, and their changes between electrodes 0.47 eV (94%), with 71% of signs right. In GaN the Fermi level always came out too near the valence band, by up to 1.2 eV. In our own tests, HSE06 in the whole stack differed from its edges alone by a mean of 0.15 eV, and by up to 0.7 (25%). An electrode twice as thick moved two stacks' barriers by up to 0.07 eV (3%), and Quantum ESPRESSO matched VASP's PBEsol barriers to a mean of 0.01 eV (under 1%). Faces of nearly the same energy can have very different barriers, and the search can miss a lower one. Between HfO₂, Hf₀.₅Zr₀.₅O₂ and ZrO₂ on one electrode, beyond the usual shift between those films, 30% of the barriers differed by over 0.25 eV (14% of their mean), and the worst by 2.5 eV, which can reverse the change on switching. So such a difference may come from the face that was found, and not from the film or electrode."]}, {"quantity": "the electron barrier at the top electrode, with the polarisation pointing towards it, in eV", "methods_and_checks": ["Each is a shorted, periodic stack at 0 K, relaxed in r²SCAN+rVV10 in VASP from one domain, with interfaces that the learned potential PET-MAD proposed. The other methods are single points on that structure. The electrodes are strained onto the film, by amounts and in cells that can differ between members. An alloy is one ordered arrangement. A stack with an electrode of pure Fe, Co or Ni has collinear spin, and any other has no spin, even if it's magnetic. A barrier is the distance from the Fermi level to the film's band edge, extrapolated to its outermost cations along the straight line of the electrostatic potential at its middle's atoms, whose slope is the field. In a polar (001) fluorite that line is fitted with a tail from each face, which falls to 31% a plane, so its field is the one that the middle would have without the faces' distortions. These ideal interfaces miss our marks against measured ones, which are rough, oxidised and full of defects. Our 52 barriers with HSE06's edges are a mean of 0.6 eV (28%) off, counting three that we couldn't calculate as wholly wrong, and their changes between electrodes 0.47 eV (94%), with 71% of signs right. In GaN the Fermi level always came out too near the valence band, by up to 1.2 eV. In our own tests, HSE06 in the whole stack differed from its edges alone by a mean of 0.15 eV, and by up to 0.7 (25%). An electrode twice as thick moved two stacks' barriers by up to 0.07 eV (3%), and Quantum ESPRESSO matched VASP's PBEsol barriers to a mean of 0.01 eV (under 1%). Faces of nearly the same energy can have very different barriers, and the search can miss a lower one. Between HfO₂, Hf₀.₅Zr₀.₅O₂ and ZrO₂ on one electrode, beyond the usual shift between those films, 30% of the barriers differed by over 0.25 eV (14% of their mean), and the worst by 2.5 eV, which can reverse the change on switching. So such a difference may come from the face that was found, and not from the film or electrode."], "members": [{"member": "Pt(001)", "note": "Its cell has 16 Å², with an electrode strained by up to 1%. Polarised downwards: Its polarisation reversed. It has doubts on the k-mesh. ", "r²SCAN+rVV10": -0.24, "PBEsol": -0.25, "LDA": -0.25, "RPBE": -0.24, "TASK": -0.23}, {"member": "SrO-ended SrRuO₃(001)", "note": "Its cell has 16 Å², with an electrode strained by up to 1%. Polarised downwards: Its polarisation reversed. It has doubts on spin and a band edge that may pin a lower method.", "r²SCAN+rVV10": 1.34, "PBEsol": 0.97, "LDA": 0.91, "RPBE": 1.04, "TASK": 1.66}], "agreement": {"margin": 0.05, "all methods": {"on_each_member's_sign": {"agree": 2, "disagree": 0}, "on_each_pair's_order": {"disagree": 0}}, "PBEsol against r²SCAN+rVV10": {"on_each_member's_sign": {"agree": 2, "disagree": 0}, "on_each_pair's_order": {"disagree": 0}, "mean_difference": -0.19, "mean_absolute_difference_as_percent_of_the_mean_size": 24.1, "mean_absolute_difference_in_changes_between_members_as_percent_of_their_mean_size": 22.8}, "LDA against r²SCAN+rVV10": {"on_each_member's_sign": {"agree": 2, "disagree": 0}, "on_each_pair's_order": {"disagree": 0}, "mean_difference": -0.22, "mean_absolute_difference_as_percent_of_the_mean_size": 27.8, "mean_absolute_difference_in_changes_between_members_as_percent_of_their_mean_size": 26.6}, "RPBE against r²SCAN+rVV10": {"on_each_member's_sign": {"agree": 2, "disagree": 0}, "on_each_pair's_order": {"disagree": 0}, "mean_absolute_difference_as_percent_of_the_mean_size": 19.0, "mean_absolute_difference_in_changes_between_members_as_percent_of_their_mean_size": 19.0}, "TASK against r²SCAN+rVV10": {"on_each_member's_sign": {"agree": 2, "disagree": 0}, "on_each_pair's_order": {"disagree": 0}, "mean_difference": 0.165, "mean_absolute_difference_as_percent_of_the_mean_size": 20.9, "mean_absolute_difference_in_changes_between_members_as_percent_of_their_mean_size": 19.6}}}, {"quantity": "the upward polarisation in the film's middle, as a share of the bulk's at the same strain, after relaxing from the upward state", "methods_and_checks": ["Each is a shorted, periodic stack at 0 K, relaxed in r²SCAN+rVV10 in VASP from one domain, with interfaces that the learned potential PET-MAD proposed. The other methods are single points on that structure. The electrodes are strained onto the film, by amounts and in cells that can differ between members. An alloy is one ordered arrangement. A stack with an electrode of pure Fe, Co or Ni has collinear spin, and any other has no spin, even if it's magnetic. The barriers' changes on switching also miss our mark. Eight are a mean of 0.7 eV (130%) from measured ones, which is worse than guessing no change. SrRuO₃'s screening length on BaTiO₃ is 2.1 and 3.4 times two measured ones. An electrode twice as thick moved two stacks' changes by 0.05 eV (14 and 10%). Faces of nearly the same energy can have very different barriers, and the search can miss a lower one. Between HfO₂, Hf₀.₅Zr₀.₅O₂ and ZrO₂ on one electrode, beyond the usual shift between those films, 30% of the barriers differed by over 0.25 eV (14% of their mean), and the worst by 2.5 eV, which can reverse the change on switching. So such a difference may come from the face that was found, and not from the film or electrode."], "members": [{"member": "Pt(001)", "note": "Its cell has 16 Å², with an electrode strained by up to 1%. Polarised downwards: Its polarisation reversed. It has doubts on the k-mesh. ", "r²SCAN+rVV10": 0.81}, {"member": "SrO-ended SrRuO₃(001)", "note": "Its cell has 16 Å², with an electrode strained by up to 1%. Polarised downwards: Its polarisation reversed. It has doubts on spin and a band edge that may pin a lower method."}]}, {"quantity": "the downward polarisation in the film's middle, as a share of the bulk's at the same strain, after relaxing from the downward state", "methods_and_checks": ["Each is a shorted, periodic stack at 0 K, relaxed in r²SCAN+rVV10 in VASP from one domain, with interfaces that the learned potential PET-MAD proposed. The other methods are single points on that structure. The electrodes are strained onto the film, by amounts and in cells that can differ between members. An alloy is one ordered arrangement. A stack with an electrode of pure Fe, Co or Ni has collinear spin, and any other has no spin, even if it's magnetic. The barriers' changes on switching also miss our mark. Eight are a mean of 0.7 eV (130%) from measured ones, which is worse than guessing no change. SrRuO₃'s screening length on BaTiO₃ is 2.1 and 3.4 times two measured ones. An electrode twice as thick moved two stacks' changes by 0.05 eV (14 and 10%). Faces of nearly the same energy can have very different barriers, and the search can miss a lower one. Between HfO₂, Hf₀.₅Zr₀.₅O₂ and ZrO₂ on one electrode, beyond the usual shift between those films, 30% of the barriers differed by over 0.25 eV (14% of their mean), and the worst by 2.5 eV, which can reverse the change on switching. So such a difference may come from the face that was found, and not from the film or electrode."], "members": [{"member": "Pt(001)", "note": "Its cell has 16 Å², with an electrode strained by up to 1%. Polarised downwards: Its polarisation reversed. It has doubts on the k-mesh. ", "r²SCAN+rVV10": -0.8}, {"member": "SrO-ended SrRuO₃(001)", "note": "Its cell has 16 Å², with an electrode strained by up to 1%. Polarised downwards: Its polarisation reversed. It has doubts on spin and a band edge that may pin a lower method.", "r²SCAN+rVV10": -1.01}]}]}